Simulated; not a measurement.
{"formula": "Tl2Sn2Si2O7", "space_group": "P-3m1", "property": "orbital make-up of the electronic states", "method": {"name": "r²SCAN, with Löwdin's projections of the states", "program": "our DFT code", "known_error": "In our tests on 61 crystals, our DFT code and VASP agreed within 0.05 eV on a centre and 1 point on a share nine times in ten, but another choice of orbitals often changes a share by 10 to 60% of itself, and typically moves a centre by 0.1 eV, or by 0.3 for an early metal's d and 0.7 for a metal's p."}, "notes": ["Our DFT code projects the states on free atoms' orbitals, made orthogonal by Löwdin's method, and our own script averages over energy, so counts and shares are approximate.", "A shell's centre is the mean energy of the middle 80% of its filled states, over all its element's atoms, and its marks are the means around their 10% and 90% points. Its count includes its share of the bonds, so a formally empty shell has one too.", "What a shell has below the lowest energy that is counted, as in the 2s bands of N, O and F, is left out, so its count can be short.", "Energies are from the valence-band top, and states are counted down to −12 eV, or −17 for Tl 6s and Sn 5s. A shell may have gaps between its marks, so its centre is a mean and needn't be a level. Weight in a distant band can pull a mark far out, and the centre too.", "The shares of the highest filled and the lowest empty state are means over any states that are degenerate with them. Those within 0.3 eV can differ, since a flatter band nearby can outweigh that state.", "The rest of the states lies in shells that aren't named, such as most elements' outer s, or in no orbital, as between the atoms.", "These states are calculated without spin–orbit coupling, which would split Sn 5p and Tl 6p.", "The remaining notes are on the crystal's structure and ground state.", "The gap in r²SCAN is typically 20 to 30% too narrow, by our tests."], "values": {"filled_shells": {"Tl 6s": {"electrons_per_atom": 1.8, "centre_eV": -3.42, "lower_mark_eV": -5.7, "upper_mark_eV": -1.4}, "Tl 6p": {"electrons_per_atom": 0.6, "centre_eV": -3.56, "lower_mark_eV": -5.9, "upper_mark_eV": -1.3}, "Sn 5s": {"electrons_per_atom": 1.4, "centre_eV": -4.13, "lower_mark_eV": -7.9, "upper_mark_eV": -0.3}, "Sn 5p": {"electrons_per_atom": 1.3, "centre_eV": -3.09, "lower_mark_eV": -5.9, "upper_mark_eV": -0.4}, "Si 3p": {"electrons_per_atom": 0.9, "centre_eV": -5.31, "lower_mark_eV": -8.0, "upper_mark_eV": -3.2}, "O 2p": {"electrons_per_atom": 5.1, "centre_eV": -3.6, "lower_mark_eV": -6.9, "upper_mark_eV": -1.6}}, "shares_within_0.3_eV_of_the_valence_band_top_percent": {"Sn 5s": 43, "O 2p": 28, "Sn 5p": 21, "Tl 6p": 3, "Si 3p": 2, "Tl 6s": 1, "the rest": 3}, "shares_within_0.3_eV_of_the_conduction_band_bottom_percent": {"Sn 5p": 49, "Tl 6p": 24, "O 2p": 12, "the rest": 14}, "shares_of_the_highest_filled_state_percent": {"Sn 5s": 56, "O 2p": 20, "Sn 5p": 15, "Si 3p": 5, "the rest": 4}, "shares_of_the_lowest_empty_state_percent": {"Sn 5p": 48, "Tl 6p": 26, "O 2p": 12, "the rest": 14}}, "structure": {"cell": {"a": 5.601, "c": 7.995}, "sites": [["Tl", "2d", "1/3", "2/3", 0.4006], ["Sn", "2d", "1/3", "2/3", 0.8833], ["Si", "2c", 0, 0, 0.2047], ["O", "1a", 0, 0, 0], ["O", "6i", 0.1592, 0.8408, 0.7308]], "relaxed_in": "r²SCAN", "starting_structure": "a calculated one, made by putting other elements into a structure from the Materials Project or the Crystallography Open Database and relaxing it with the learned potential PET-OMat"}, "ground_state": {"method": "r²SCAN", "program": "our DFT code", "energy_above_hull_meV_per_atom": 0, "magnetic_order": "none"}, "run_times": {"this_property": ["Our DFT code, r²SCAN single point with density of states (13 atoms, 100 k-points, 1,008-point k-mesh for the density of states): 20 s on 16 vCPUs (Intel Xeon)."]}}